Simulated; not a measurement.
{"title": "The residual resistivity of ZrN (rock salt) with O on sites of N, 2.9 for each 100 of all its sites, which is 6% of its N sites", "composition, at.%": {"Zr": 50.0, "N": 47.1, "O": 2.9}, "the perfect crystal": "ZrN (rock salt), Fm-3m (225)", "series": ["The residual resistivity of ZrN (rock salt) with O on sites of N", "The residual resistivity of ZrN (rock salt) with defects, about 3 for each 100 of all the crystal's sites", "The residual resistivity of nitrides with O on sites of N, about 3 for each 100 of all the crystal's sites"], "method": "The Kubo–Greenwood formula, summed by our own script on the levels and velocities of plane-wave PAW DFT in VASP 6.6.1, in r²SCAN, PBEsol and LDA, all on structures that PBEsol relaxed at 520 eV on 2×2×2 k-points. Each method has one self-consistent run on each cell, on 8 other inequivalent k-points, at 400 eV, with a Gaussian smearing of 0.1 eV and the PBE PAW datasets N, O and Zr_sv. The runs have no spin, and no moments were tried. A periodic cell conducts perfectly by itself, so each one's conductivity, as a mean over directions, was summed with an added scattering rate η of 0.1 to 0.5 eV (a Lorentzian's half width), and fitted to 1/(ρ + aη) + cη. The result is the cells' mean ρ, and the extrapolation is our own. The atoms are at rest, so it leaves out phonons, as well as grain boundaries, surfaces, spin–orbit coupling and localisation beyond the cell.", "structures found by": "Three supercells of different shapes each had 104 Zr and 104 N sites. In each, 6 random N atoms were replaced by O. Each cell was shaken and relaxed on the learned potential PET-MAD, and PBEsol then relaxed its atoms and its cell. The disorder is frozen in, and wasn't annealed. We didn't calculate whether the crystal would hold so much, or would hold it in this form, so a real film may instead have other defects, clusters or a second phase.", "our tests": "We compared about 680 of our results with about 3 defects for each 100 sites, in PBEsol, with the dilute limit by another method and program, which they needn't match exactly. In hosts with ample carriers, about 530 defects with no spin gave a median of 0.99 times that limit, with four fifths between 0.78 and 1.22 times, and all between 0.3 and 2.5. Another 70 weak scatterers, whose limit is under 5 µΩ·cm, gave 0.8 to 2.3 times, and 34 that were run with spin 0.2 to 1.9. In semimetals and other hosts with few carriers, 46 gave 0.1 to 3.3 times. That leaves out the cases that we call unresolved and ten whose guests lay in another place, and no larger amount was compared. The functionals share these errors, so their spread is no bound on them.", "lab check": "This method narrowly passed its lab check on crystals. r²SCAN (or PBEsol, for three with moments) was off by a factor of 1.32 on average, where our limit for passing is 1.35, against the measured residual resistivities of 21 crystals with 2 to 26% of vacancies or solutes. It gave 0.6 to 1.3 times the measured value, but 3.5 times for one nitride whose perfect crystal is unstable. It put in the right order all ten pairs that differ only in amount, and whose measured values differ by over 20%. None had interstitials or exchanged atoms, and none was of NiAl, TiN, Ru, Mo, Rh or Ir.", "results": {"r²SCAN": {"the residual resistivity, in µΩ·cm": 8.4, "the same from each cell alone, µΩ·cm": [9.4, 8.2, 7.5], "the same from η of 0.2 to 0.6 eV, µΩ·cm": 9.8, "the same for the perfect crystal, which should give zero, µΩ·cm": 0.1, "states at the Fermi level, per eV and atom": 0.31, "the perfect crystal's states there": 0.31}, "PBEsol": {"the residual resistivity, in µΩ·cm": 8.0, "the same from each cell alone, µΩ·cm": [9.0, 8.1, 7.0], "the same from η of 0.2 to 0.6 eV, µΩ·cm": 9.4, "the same for the perfect crystal, which should give zero, µΩ·cm": 0.1, "states at the Fermi level, per eV and atom": 0.31, "the perfect crystal's states there": 0.32}, "LDA": {"the residual resistivity, in µΩ·cm": 7.9, "the same from each cell alone, µΩ·cm": [8.8, 8.0, 7.0], "the same from η of 0.2 to 0.6 eV, µΩ·cm": 9.2, "the same for the perfect crystal, which should give zero, µΩ·cm": 0.1, "states at the Fermi level, per eV and atom": 0.31, "the perfect crystal's states there": 0.32}}, "the methods' range, as % of their mean": 6, "the resistivity over the number of defects for each 100 of all the sites, µΩ·cm": {"r²SCAN": 2.9, "PBEsol": 2.8, "LDA": 2.7}, "each element's rough share of the states at the Fermi level within the atoms' spheres, in r²SCAN, %": {"Zr": 83, "N": 16, "O": 1}, "the relaxed cells, in PBEsol": {"density, g/cm³": 7.4, "the perfect crystal's density, g/cm³": 7.4, "swelling over the perfect crystal with as many sites, % by volume (unsure by 0.5 points or more)": 0.1, "the largest principal strain of any cell against the perfect crystal, at equal volumes, % (unsure by up to 2 points)": 0.3, "rms move of the atoms from their sites, Å": 0.03, "shortest and typical distance from an atom of the first element to the nearest of the second, Å": {"O–O": [3.16, 4.85], "O–N": [3.17, 3.19], "O–Zr": [2.27, 2.33], "N–N": [3.19, 3.21], "N–Zr": [2.2, 2.27], "Zr–Zr": [3.11, 3.17]}}, "the first cell": {"vectors, Å": [[6.845, -9.114, 6.838], [-11.382, -6.817, -0.003], [4.563, -6.839, -11.402]], "atoms, Å": [["N", -2.26, -18.21, -4.56], ["N", -2.27, -9.11, -9.12], ["N", 6.85, -15.95, -2.28], ["N", 9.13, -13.67, -2.29], ["N", 0.03, -18.21, -2.3], ["N", 2.3, -11.39, -6.84], ["N", 4.56, -9.12, -6.84], ["N", -4.53, -13.65, -6.84], ["N", 2.29, -13.65, -4.57], ["N", 4.59, -11.39, -4.56], ["N", -4.54, -15.94, -4.56], ["N", 2.29, -15.95, -2.29], ["N", 4.56, -13.66, -2.28], ["N", 6.84, -11.39, -2.28], ["N", -2.25, -15.94, -2.29], ["N", -4.54, -9.11, -6.84], ["N", 4.58, -15.93, 0.0], ["N", 6.87, -13.67, 0.0], ["N", -2.26, -18.23, 0.01], ["N", 0.01, -9.12, -6.84], ["N", 2.29, -6.83, -6.83], ["N", -6.84, -11.38, -6.83], ["N", -2.26, -13.65, -4.58], ["N", -0.01, -11.38, -4.57], ["N", 2.3, -9.12, -4.57], ["N", 4.56, -6.83, -4.57], ["N", -4.53, -11.37, -4.57], ["N", 0.03, -13.67, -2.28], ["N", 2.3, -11.4, -2.27], ["N", 4.57, -9.11, -2.28], ["N", -4.55, -13.66, -2.27], ["N", 0.02, -15.92, 0.0], ["N", 4.57, -11.41, 0.0], ["N", -4.54, -15.92, 0.0], ["N", -4.54, -6.82, -4.57], ["N", 4.56, -13.67, 2.28], ["N", 6.85, -11.39, 2.28], ["N", -2.26, -15.93, 2.27], ["N", -2.27, -9.12, -4.57], ["N", 0.01, -6.83, -4.57], ["N", -6.83, -9.1, -4.57], ["N", -2.27, -11.38, -2.27], ["N", 0.01, -9.11, -2.28], ["N", 2.29, -6.83, -2.28], ["N", -6.83, -11.38, -2.28], ["N", -2.26, -13.66, 0.0], ["N", 0.02, -11.39, 0.0], ["N", 2.29, -9.1, 0.0], ["N", -4.55, -11.38, 0.0], ["N", 0.04, -13.66, 2.27], ["N", 2.29, -11.39, 2.27], ["N", 4.56, -9.1, 2.27], ["N", -4.55, -13.66, 2.26], ["N", -6.83, -6.82, -2.29], ["N", 2.29, -13.67, 4.56], ["N", 4.57, -11.39, 4.56], ["N", -4.54, -15.93, 4.55], ["N", -4.55, -9.1, -2.28], ["N", -2.27, -6.83, -2.28], ["N", 0.02, -4.55, -2.29], ["N", -9.1, -9.1, -2.29], ["N", -2.26, -9.1, 0.0], ["N", 0.0, -6.84, 0.0], ["N", 2.29, -4.56, 0.01], ["N", -6.82, -9.09, 0.0], ["N", -2.26, -11.39, 2.26], ["N", 0.01, -9.11, 2.27], ["N", 2.29, -6.84, 2.27], ["N", -6.82, -11.38, 2.26], ["N", -2.26, -13.65, 4.58], ["N", 0.0, -11.38, 4.57], ["N", 2.29, -9.11, 4.56], ["N", 4.56, -6.83, 4.57], ["N", 0.04, -18.2, -6.83], ["N", -6.83, -4.55, -0.01], ["N", 6.86, -18.22, -4.57], ["N", 9.11, -15.96, -4.56], ["N", 0.03, -20.5, -4.57], ["N", -4.53, -6.83, 0.0], ["N", -2.27, -4.55, 0.0], ["N", -0.01, -2.26, 0.0], ["N", -9.1, -6.82, 0.0], ["N", -4.54, -9.1, 2.27], ["N", -2.27, -6.82, 2.28], ["N", 0.01, -4.55, 2.28], ["N", -4.54, -15.93, -9.13], ["N", 2.29, -15.96, -6.83], ["N", 4.57, -13.67, -6.84], ["N", 6.84, -11.39, -6.85], ["N", -2.25, -15.94, -6.83], ["N", 4.58, -15.94, -4.57], ["N", 6.85, -13.67, -4.57], ["N", -2.27, -13.66, -9.12], ["N", 0.01, -11.38, -9.13], ["N", 2.29, -9.12, -9.13], ["N", 4.57, -6.84, -9.11], ["N", -4.53, -11.37, -9.13], ["N", 0.01, -13.67, -6.84], ["O", 0.03, -15.96, -4.57], ["O", -2.26, -11.38, -6.84], ["O", 2.28, -13.66, 0.0], ["O", 2.28, -4.56, -4.56], ["O", 4.58, -6.84, 0.0], ["O", 2.28, -18.21, -4.57], ["Zr", 6.85, -13.67, -6.85], ["Zr", 2.3, -20.56, -4.56], ["Zr", 4.64, -18.22, -4.56], ["Zr", 6.84, -15.94, -4.57], ["Zr", 9.13, -13.68, -4.57], ["Zr", 0.01, -13.65, -9.12], ["Zr", 2.29, -11.39, -9.13], ["Zr", 4.57, -9.12, -9.12], ["Zr", -2.25, -18.2, -6.85], ["Zr", 0.03, -15.94, -6.91], ["Zr", 2.29, -13.68, -6.84], ["Zr", 4.56, -11.39, -6.85], ["Zr", -0.05, -18.29, -4.57], ["Zr", 2.36, -15.88, -4.55], ["Zr", 4.58, -13.67, -4.56], ["Zr", 6.87, -11.4, -4.57], ["Zr", 0.04, -20.49, -2.28], ["Zr", 2.3, -18.21, -2.23], ["Zr", 4.56, -15.95, -2.29], ["Zr", 6.84, -13.67, -2.28], ["Zr", -4.54, -13.65, -9.12], ["Zr", -2.27, -11.38, -9.19], ["Zr", 0.0, -9.12, -9.11], ["Zr", 2.29, -6.84, -9.12], ["Zr", -4.54, -15.93, -6.85], ["Zr", -2.25, -13.73, -6.84], ["Zr", 0.08, -11.4, -6.85], ["Zr", 2.28, -9.1, -6.85], ["Zr", 4.56, -6.84, -6.83], ["Zr", -2.32, -15.93, -4.56], ["Zr", 0.01, -13.6, -4.56], ["Zr", 2.29, -11.39, -4.55], ["Zr", 4.59, -9.11, -4.56], ["Zr", -2.25, -18.21, -2.28], ["Zr", 0.03, -15.93, -2.22], ["Zr", 2.29, -13.68, -2.35], ["Zr", 4.56, -11.39, -2.28], ["Zr", 0.02, -18.21, -0.01], ["Zr", 2.3, -16.0, -0.02], ["Zr", 4.64, -13.66, -0.01], ["Zr", 6.85, -11.39, 0.0], ["Zr", -4.61, -11.38, -6.86], ["Zr", -2.26, -9.04, -6.85], ["Zr", 0.01, -6.84, -6.84], ["Zr", 2.28, -4.56, -6.91], ["Zr", -4.53, -13.65, -4.56], ["Zr", -2.28, -11.38, -4.49], ["Zr", 0.0, -9.12, -4.56], ["Zr", 2.28, -6.9, -4.56], ["Zr", -4.54, -15.93, -2.27], ["Zr", -2.26, -13.67, -2.3], ["Zr", 0.03, -11.39, -2.28], ["Zr", 2.29, -9.1, -2.28], ["Zr", 4.55, -6.83, -2.35], ["Zr", -2.26, -15.95, -0.01], ["Zr", -0.06, -13.65, -0.01], ["Zr", 2.29, -11.32, 0.0], ["Zr", 4.57, -9.18, 0.0], ["Zr", -2.26, -18.15, 2.28], ["Zr", 0.03, -15.94, 2.27], ["Zr", 2.31, -13.67, 2.34], ["Zr", 4.57, -11.38, 2.28], ["Zr", -6.75, -11.37, -4.55], ["Zr", -4.55, -9.09, -4.56], ["Zr", -2.27, -6.84, -4.56], ["Zr", -0.06, -4.55, -4.56], ["Zr", -4.56, -11.38, -2.28], ["Zr", -2.27, -9.1, -2.29], ["Zr", 0.02, -6.82, -2.29], ["Zr", 2.29, -4.56, -2.21], ["Zr", -4.46, -13.65, 0.0], ["Zr", -2.27, -11.37, 0.0], ["Zr", 0.01, -9.12, 0.0], ["Zr", 2.23, -6.85, -0.01], ["Zr", -4.55, -15.94, 2.27], ["Zr", -2.26, -13.67, 2.29], ["Zr", 0.02, -11.39, 2.28], ["Zr", 2.29, -9.11, 2.28], ["Zr", 4.56, -6.84, 2.35], ["Zr", -2.26, -15.94, 4.56], ["Zr", 0.01, -13.65, 4.56], ["Zr", 2.28, -11.39, 4.54], ["Zr", 4.57, -9.12, 4.55], ["Zr", -6.83, -9.11, -2.29], ["Zr", -4.55, -6.83, -2.29], ["Zr", -2.26, -4.55, -2.28], ["Zr", 0.01, -2.29, -2.28], ["Zr", -6.82, -11.31, -0.01], ["Zr", -4.54, -9.1, 0.0], ["Zr", -2.26, -6.83, 0.0], ["Zr", 0.0, -4.55, 0.0], ["Zr", -4.55, -11.39, 2.29], ["Zr", -2.26, -9.1, 2.29], ["Zr", 0.02, -6.82, 2.28], ["Zr", 2.29, -4.56, 2.27], ["Zr", -4.53, -13.65, 4.55], ["Zr", -2.26, -11.38, 4.49], ["Zr", 0.0, -9.11, 4.55], ["Zr", -9.11, -9.09, -0.01], ["Zr", -6.82, -6.83, 0.0], ["Zr", -4.55, -4.55, 0.0], ["Zr", -2.28, -2.27, 0.0], ["Zr", 0.02, -22.75, -4.56], ["Zr", -6.83, -9.1, 2.29]]}, "run_times": ["relaxations with the learned potential PET-MAD, and not DFT, 4 runs (208 atoms): 21 to 29 s each on 4 vCPUs (AMD EPYC).", "PBEsol relaxation, in VASP, 4 runs (208 atoms): 1,912 to 4,954 s each on 32 vCPUs (AMD EPYC).", "r²SCAN single point with optical matrix elements, in VASP, 6 runs (208 atoms): 1,809 to 3,775 s each on 32 vCPUs (AMD EPYC, Intel Xeon).", "PBEsol single point with optical matrix elements, in VASP, 6 runs (208 atoms): 1,784 to 3,129 s each on 32 vCPUs (AMD EPYC, Intel Xeon).", "LDA single point with optical matrix elements, in VASP, 6 runs (208 atoms): 1,789 to 3,133 s each on 32 vCPUs (AMD EPYC, Intel Xeon)."]}